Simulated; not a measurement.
{"formula": "TiMo2S4", "space_group": "C2/m", "property": "relaxed structure and formation energy", "method": {"name": "r²SCAN", "program": "dft", "known_error": "On compounds other than oxides and halides in our tests, it missed measured formation enthalpies by 0.06 eV per atom and volumes by 1.6% on average. Its competing phases and elements may have used any of our builds. Put on one zero, their energies agreed within 0.13 meV per atom in nine of ten, but about one magnetic run in fifty ended in another state."}, "notes": ["A learned potential took the relaxation's first steps, and DFT finished it. No distortion of lower symmetry was looked for, except any that an order of spins or orbitals brings, so the crystal may be unstable against one.", "The hull is built from a list of measured and predicted phases of these elements, in the same method. Most of those were relaxed by a learned potential and then loosely by DFT, which in a few left the potential's cell as it was.", "In our tests the cohesive energies of 22 transition metals missed by 0.4 eV per atom on average, and a compound carries its elements' errors in proportion.", "A label such as S1 counts that element's sites, in the structure's order.", "The formation energy is relative to ω-Ti (lower in r²SCAN than its usual form), bcc Mo and orthorhombic S₈.", "The relaxed crystal is itself among the listed phases, one from the Materials Project.", "Without a U, r²SCAN can turn an insulating sulfide or selenide with moments into a metal, as r²SCAN did GaV₄S₈ in our tests, though most such metals had no gap in HSE06 either.", "r²SCAN can give a metal moments that are too large, or that the real one lacks, and can choose the wrong order."], "caution": "Some of these results are doubtful; see the notes after them.", "structure": {"cell": {"a": 13.149, "b": 3.255, "c": 5.978, "beta": 113.11}, "sites": [["Ti", "2a", 0, 0, 0], ["Mo", "4i", 0.2587, 0, 0.3145], ["S", "4i", 0.1113, 0, 0.447], ["S", "4i", 0.3601, 0, 0.0205]], "relaxed_in": "r²SCAN", "before_relaxation": {"source": "a calculated one from the Materials Project", "space_group": "C2/m", "cell": {"a": 13.11, "b": 3.211, "c": 6.048, "beta": 113.35}, "sites": [["Ti", "2a", 0, 0, 0], ["Mo", "4i", 0.259, 0, 0.3149], ["S", "4i", 0.1092, 0, 0.4433], ["S", "4i", 0.3613, 0, 0.0258]]}}, "values": {"formation_energy_eV_per_atom": -1.055, "energy_above_hull_meV_per_atom": 58, "cohesive_energy_eV_per_atom": 5.02, "band_gap_eV": 0.0, "states_at_fermi_level_per_eV_per_atom": 0.23, "unenhanced_sommerfeld_coefficient_mJ_per_K2_per_mol_of_atoms": 0.54, "density_g_per_cm3": 5.19, "volume_Å3_per_atom": 16.81, "magnetic_order": "antiferromagnetic", "kind_of_order_is_decided_in_this_method": true, "net_moment_μB_per_formula_unit": 0.0, "dimensions_of_bonding": 3, "is_polar": false, "nearest_neighbours_Å": {"Mo–S": 2.36, "Ti–S": 2.49}, "neighbours": {"Ti": "6 S (2 at 2.49 and 4 at 2.50 Å), 2 Mo at 3.18 Å and 2 Ti at 3.26 Å [TiS₆ octahedron, angles 81 to 99°]", "Mo": "6 S at 2.36 to 2.59 Å, 4 Mo (2 at 2.83 and 2 at 3.26 Å) and 1 Ti at 3.18 Å [MoS₆ octahedron, angles 78 to 107°]", "S1": "3 Mo (1 at 2.36 and 2 at 2.39 Å) and 1 Ti at 2.49 Å", "S2": "2 Ti at 2.50 Å and 3 Mo (2 at 2.58 and 1 at 2.59 Å)"}, "lowest_mixture_of_other_formulas": [{"formula": "MoS2", "space_group": "P6_3/mmc", "share_of_atoms": 0.571, "formation_energy_eV_per_atom": -0.977, "structure_is_from": "the Materials Project"}, {"formula": "Ti3S4", "space_group": "P6_3/m", "share_of_atoms": 0.333, "formation_energy_eV_per_atom": -1.663, "structure_is_by_analogy": true}, {"formula": "Mo", "share_of_atoms": 0.095}], "energy_above_that_mixture_meV_per_atom": 58}, "notes_on_the_results": {"notes": ["The states at the Fermi level are averaged over about 0.1 eV. Its bands overlap so little that this average may be what gives it most of them, so they and the Sommerfeld coefficient are only rough.", "Through its 6 S, Ti shares faces with 2 Mo, edges with 2 Ti, and corners with 12 Mo. Through its 6 S, Mo shares a face with 1 Ti, edges with 6 Mo, and corners with 6 Ti.", "Learned potentials relaxed some other structures of this formula and put them higher, and DFT didn't calculate them, so one may still be lower. The nearest is in space group Cm, and is estimated to lie about 20 meV per atom higher.", "It has no gap, as the valence and conduction bands overlap, by at least 0.20 eV."]}, "run_times": {"relaxation_and_ground_state": ["The learned potential PET-MAD, first guess at the structure, which DFT may not use (7 atoms): 13 s on 4 vCPUs (AMD EPYC).", "r²SCAN single point, 2 runs (7 atoms): 9 s (80 k-points, spin-polarised) and 9 s (384 k-points, light settings) on 4 vCPUs (Intel Xeon).", "r²SCAN single point, 15 runs (spin-polarised): from 6 s (7 atoms, 384 k-points, light settings) to 73 s (28 atoms, 144 k-points, light settings) on 16 vCPUs, summing to 4.6 min.", "r²SCAN relaxation, 2 runs (spin-polarised): 15 s (7 atoms, 384 k-points, 8 steps) and 21 s (14 atoms, 180 k-points, 6 steps) on 16 vCPUs (AMD EPYC).", "r²SCAN single point with band energies, 3 runs (14 atoms, 400 k-points, spin-polarised): from 20 s (bands at 30 k-points) to 59 s (bands at 484 k-points) on 16 vCPUs (AMD EPYC), summing to 1.8 min.", "Together these used 1.9 vCPU-hours."]}}